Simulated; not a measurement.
{"material": "amorphous Si₈₁Sr₁₉ oxynitride with 56% N", "nominal_atomic_percent": {"N": 32.8, "O": 25.77, "Si": 33.55, "Sr": 7.87}, "how_its_cells_were_made": "The learned potential PET-MAD-S 1.6 cooled 6 melts of about 100 atoms (starting temperature 3700 to 4300 K) at 80 to 94 K/ps, with its pressure corrected to DFT's, to 45% of their starting temperature, and then to 300 K in a few ps. VASP, in r²SCAN+rVV10 without spin, then relaxed each glass's atoms and volume at 0 K. Springs kept the hot anions from pairing. So fast a quench leaves more disorder than a real glass has, and the composition may really crystallise or unmix.", "cells": 6, "density": {"method": "The volume that VASP's r²SCAN+rVV10 gave after the learned potential's quench.", "known_error": "It was 4% from the measured density (root mean square) in 45 oxide glasses and dense films.", "g_per_cm3": 3.17}, "thermal_conductivity": {"method": "Calculated by the harmonic theory of Allen and Feldman, in r²SCAN+rVV10 without spin, by our plane-wave PAW DFT code. That relaxed each cell's atoms again at its volume, to 0.003 eV/Å, and found its force constants by perturbation theory, at 500 eV and Γ. They were interpolated to 4×4×4 wavevectors, with the long-ranged forces of the Born charges. A mode's diffusivity sums its couplings to the others by the heat flux, and we gave that sum's delta function a Gaussian's standard deviation of 1.5 to 1.6 meV, which is four spacings of the lower half of the modes. The modes have Bose–Einstein statistics, and the structure is frozen at every temperature. Anharmonicity, the long free paths of sound waves, any electrons' heat and a film's interfaces are left out.", "known_error": "It usually reads low, and it failed its check on films. For about 55 bulk oxide glasses at room temperature, it gave a median 0.8 of the measured value, and 0.65 to 1.1 for eight in ten. About a quarter of those were measured as diffusivities, which we multiplied by our own heat capacities. For 19 oxide and nitride films the median was 0.8 too, but that range was 0.5 to 1.6, and it predicted the changes between one laboratory's films no better than assuming none. In–Zn and In–Ga–Zn oxides read 0.45 to 0.75, and no oxide of Hf or Zr could be checked. Other temperatures are nearly unchecked, and the cold values can be much lower still, as Si₃N₄'s was at 100 K.", "numerical_tests": "In tests on three to fourteen oxide cells each, other k-points, a higher cutoff or HSE06 moved the value at 300 K by under 2%. Twice the atoms moved Al₂O₃'s by 2%, and SiO₂'s by −1 ± 8%. VASP's force constants, with our own sum, agreed within 3% in two cells.", "at_300_k_w_per_m_k": 0.89, "its_standard_error_over_the_cells": 0.02, "by_cell_at_300_k_w_per_m_k": {"1": 0.945, "2": 0.853, "3": 0.862, "4": 0.912, "5": 0.921, "6": 0.849}, "thermal_diffusivity_at_300_k_mm2_per_s": 0.465, "by_temperature_w_per_m_k": {"100 K": 0.374, "150 K": 0.563, "200 K": 0.705, "250 K": 0.811, "300 K": 0.89, "400 K": 0.999, "500 K": 1.06, "600 K": 1.11}}, "minimum_thermal_conductivity": {"method": "Cahill and Pohl's formula, for comparison, with the speeds of sound from Voigt's averages of VASP's r²SCAN+rVV10 elastic constants. For those a learned potential proposed how the ions follow a strain.", "known_error": "For about 75 oxides and nitrides, the value at 300 K was a median 1.0 times the measured one, and 0.7 to 1.6 for eight in ten. Such cells' Young's moduli average about a fifth under the measured ones, so the speeds are probably a tenth low.", "longitudinal_and_transverse_speeds_km_per_s": [6.95, 4.03], "at_300_k_w_per_m_k": 1.2, "at_high_temperature_w_per_m_k": 1.5}, "thermodynamics": {"method": "Our harmonic sums over the same r²SCAN+rVV10 modes of our DFT code, at constant volume.", "known_error": "They weren't checked against measurements. They leave out anharmonicity, expansion, the glass transition and the configurational entropy.", "heat_capacity_j_per_g_k": {"100 K": 0.205, "150 K": 0.328, "200 K": 0.435, "250 K": 0.527, "300 K": 0.604, "400 K": 0.718, "500 K": 0.794, "600 K": 0.844}, "vibrational_entropy_at_300_k_j_per_k_and_mole_of_atoms": 13.9, "zero_point_energy_mev_per_atom": 99.9}, "vibrations": {"method": "Our sums over the same harmonic r²SCAN+rVV10 modes and Allen–Feldman diffusivities of our DFT code, with the cells pooled. A participation ratio is 1 where all atoms share a mode's energy equally.", "known_error": "They weren't checked against measurements. In four cells of various glasses, VASP's wavenumbers agreed within about 5 cm⁻¹ (root mean square). So small a cell describes the lowest band poorly, and overstates a localised mode's participation ratio.", "columns": ["per cent of the modes", "their mean diffusivity in mm²/s", "per cent of the conductivity at 300 K", "their mean participation ratio at Γ", "per cent of the infrared intensity at Γ, by the Born charges of every cell"], "by_wavenumber_per_cm": {"0 to 100": [5.4, 0.634, 12.0, 0.08, 0.6], "100 to 200": [11.7, 0.57, 22.6, 0.3, 1.7], "200 to 300": [11.6, 0.584, 21.3, 0.47, 1.5], "300 to 400": [12.8, 0.511, 18.5, 0.47, 3.4], "400 to 500": [11.7, 0.42, 12.1, 0.44, 7.3], "500 to 600": [7.2, 0.309, 4.6, 0.39, 5.5], "600 to 700": [6.9, 0.272, 3.1, 0.31, 5.6], "700 to 800": [7.4, 0.207, 2.1, 0.27, 11.5], "800 to 900": [7.7, 0.192, 1.5, 0.21, 21.2], "900 to 1000": [7.0, 0.201, 1.1, 0.19, 21.4], "1000 to 1100": [6.3, 0.237, 0.9, 0.15, 11.9], "1100 to 1200": [3.1, 0.152, 0.2, 0.07, 5.2], "1200 to 1300": [1.1, 0.077, 0.0, 0.03, 2.7], "1300 to 1400": [0.1, 0.049, 0.0, 0.02, 0.4], "1400 to 1500": [0.1, 0.009, 0.0, 0.01, 0.2]}}, "dielectric_response": {"method": "Perturbation theory in r²SCAN+rVV10 by our DFT code, on a shifted 2×2×2 mesh, with the ions' part from the harmonic modes at Γ. One soft mode can dominate that part in a cell, so these are medians over every cell.", "known_error": "These weren't themselves checked against measurements. In 356 oxide cells both constants were a median 2% above those of a method in VASP, whose static constant erred by about 25% against measured oxides. That one was 1.6 to 1.8 times too high for five of nine films with much La or Zr, and only 0.4 to 0.6 of the four highest measured constants, those of Nb₂O₅, SrTa₂O₆, LaLuO₃ and a bismuth borate.", "electronic_dielectric_constant": 3.29, "static_dielectric_constant": 8.73, "mean_born_charges_e": {"N": -2.26, "O": -1.94, "Si": 3.12, "Sr": 2.49}}, "run_times": ["r²SCAN+rVV10 relaxation, perturbation theory with a field and Allen–Feldman sums in our DFT code, 6 runs (97 to 104 atoms): 344 to 448 s each on 16 vCPUs (AMD EPYC)."]}